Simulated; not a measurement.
{"material": "amorphous SiO₂/largely crystalline HfO₂ with an oxide layer of Pm, at 3.6×10¹⁴ cations/cm²", "family": "thinner and thicker dipole layers between amorphous silica and largely crystalline hafnia", "design": {"dopant": "Pm", "codopant": null, "share": 50, "cations": 4}, "added_cations_1e14_per_cm2": {"Pm": 3.63}, "method": "Learned potentials made this structure. NEP89 quenched the two films, and PET-MAD relaxed them, and then, with every mass set to 25 u, melted the middle of the stack at 5000 K, held it at 3200 K for 4.5 ps, cooled it to 1400 K in 9 ps and then to 100 K, and relaxed it. r²SCAN in our DFT code at 500 eV (PAW, Γ point, dipole correction) then relaxed it for up to 12 steps, towards 0.12 eV/Å. Atoms tagged 0 stayed where the potentials put them, and those tagged 2 moved as one body. The undoped stacks' and crystalline oxides' values were calculated beforehand in our DFT code, with the same PAW files. A threshold shift is the vacuum step of a blank, which is the same stack with a layer of HfO₂, less this stack's. The learned potential is poor for open 4f shells, so it melted La in place of Pm, and only the DFT relaxation tells the two apart. There Pm is trivalent, with its 4f electrons held in the core, so their levels are left out of the gap. The blank's layer has as many cations as this one. What HSE06 adds to the blank is taken from a blank with eight. No cell was tested for whether bonds still join the silica to the hafnia.", "check_against_measurements": "At this dose the method failed its check. With La, Al and Y, mean shifts from the blank were 0.165 V off, where predicting no shift gives 0.166, though the three came out in the measured order. From the stack with no layer, which wasn't the check's zero, they were 0.05 V off. The measured values were interpolated or scaled from other doses, and the other elements and quantities are unchecked at this one. No measured shift was compared for Pm.", "limits": "There is no silicon channel, gate metal or fixed charge, and the layer was put at the interface by hand. The potentials have no explicit long-range electrostatics. PET-MAD's energies favour large dipoles more than r²SCAN's do, so it probably exaggerates differences between layers. The slab's free faces can set its gap. The melt's height is fixed by an assumed volume for each oxide, which the added thickness mostly repeats.", "note": "This is one small glass. Its step scatters from glass to glass by 0.6 to 1.2 V, depending on the layer, so only the mean of many is a prediction. A state's shares are as our DFT code divides it among the atoms, and another division would give other shares.", "caution": "Some of these results are doubtful; see the notes after them.", "zero_of_the_shifts": "The blank only adds HfO₂ to HfO₂, which should shift nothing, yet its vacuum step lies 0.21 ± 0.05 V from that of the stack with no layer, for an unknown cause. So the zero of these shifts is unsure by about that much, and those from the blank were mostly more negative than the measured ones.", "threshold_shift_of_all_cells_V": {"mean": -0.421, "standard_error": 0.082, "cells": 128, "mean_from_the_stack_with_no_layer": -0.207}, "r2SCAN": {"vacuum_step_hafnia_less_silica_eV": -0.26, "slab_gap_eV": 4.12, "highest_filled_state_shares": {"Si": 0.0, "O": 0.95, "Hf": 0.05, "Pm": 0.0}, "lowest_empty_state_shares": {"Si": 0.2, "O": 0.63, "Hf": 0.08, "Pm": 0.09}, "threshold_shift_V": -1.342, "largest_force_left_eV_per_angstrom": 0.084, "dopants": {"Pm": {"effective_coordination_number": 6.05, "oxygen_bond_angstrom": 2.396, "share_of_its_oxygens_on_Si": 0.52, "share_of_its_oxygens_on_Hf": 0.71}}, "Si_O_Si_bridges": 39, "oxygens_on_one_Si": 17, "O_O_bonds": 0}, "structure_from_the_learned_potentials": {"cell_angstrom": [10.5, 10.5, 28.0], "elements": "Si Si O O Si O O Si O Si Si Si O O O O Si Si O O O O Si O O O O O Si O Si O O O O O Si O Si O Si O O O O O O O O O Si O Si Si Si Si O Si O O O O O Si Si O O O O O O Si O O O O O O Hf O O O O O Hf O O Hf O Hf O O Hf O O O Hf Hf O Hf Hf O O Hf O O O O Hf Hf O Hf Hf Hf O O O O Hf O O O O O O O Hf O Hf Hf O O Hf O O O O Hf Hf Hf O Hf O O O O Pm O O Pm Pm O O Pm", "tags": "1001111011100101110100101010010110101001110001111110100011100001001110101122122121122222211111211212222112122221212111122211111121222121212111221111111111", "positions_angstrom": [[4.061, 4.531, 14.276], [10.06, 7.42, 6.412], [2.42, 7.739, 7.55], [3.334, 8.203, 9.949], [8.384, 0.599, 10.228], [0.741, 3.369, 9.673], [6.949, 3.682, 10.916], [6.4, 3.985, 6.958], [2.564, 3.952, 14.338], [4.145, 3.392, 11.234], [6.316, 0.466, 17.95], [7.18, 6.887, 6.105], [9.618, 8.591, 7.464], [2.336, 0.212, 10.75], [2.889, 2.609, 8.474], [0.555, 9.307, 9.685], [1.054, 3.771, 11.216], [8.02, 3.729, 9.654], [6.654, 5.325, 6.016], [0.78, 5.414, 11.333], [2.307, 5.9, 5.754], [6.117, 7.909, 5.375], [6.604, 4.577, 12.255], [0.992, 3.598, 6.948], [4.316, 4.436, 10.022], [8.722, 7.001, 5.546], [9.582, 7.512, 10.581], [6.251, 1.048, 8.522], [8.091, 9.01, 7.828], [7.422, 4.265, 13.603], [3.432, 8.661, 8.4], [9.425, 10.402, 11.279], [9.286, 1.695, 14.311], [0.709, 1.144, 8.396], [8.632, 2.154, 9.617], [4.889, 4.062, 7.528], [9.707, 6.004, 11.172], [2.571, 5.163, 8.229], [4.986, 8.916, 6.0], [0.431, 8.681, 12.5], [1.524, 0.026, 9.309], [6.991, 0.829, 11.042], [0.806, 8.001, 5.508], [0.138, 6.085, 7.173], [6.625, 2.439, 6.377], [4.851, 9.205, 14.915], [4.917, 9.996, 10.439], [4.965, 3.866, 12.633], [0.254, 3.038, 12.388], [6.353, 6.078, 11.867], [3.489, 9.137, 15.744], [2.778, 10.134, 8.393], [10.26, 8.943, 11.066], [1.266, 2.675, 8.283], [3.678, 4.028, 8.594], [6.469, 0.862, 6.897], [5.214, 4.112, 15.345], [3.436, 9.491, 10.996], [9.228, 6.083, 12.7], [7.447, 4.266, 8.157], [7.717, 10.283, 6.841], [4.834, 8.659, 7.606], [3.55, 8.438, 5.313], [5.677, 0.862, 10.081], [1.484, 5.181, 7.003], [7.299, 7.582, 7.591], [2.598, 3.4, 11.58], [8.107, 9.785, 9.262], [3.193, 10.472, 16.668], [5.354, 0.035, 5.972], [3.507, 8.9, 12.451], [2.321, 7.546, 5.935], [1.181, 1.029, 15.081], [7.758, 2.873, 16.772], [3.603, 4.41, 22.636], [6.048, 7.904, 22.683], [5.073, 4.071, 18.216], [6.368, 6.152, 20.871], [7.485, 0.904, 21.151], [10.13, 4.514, 18.472], [3.647, 6.149, 20.675], [0.059, 2.687, 16.796], [2.332, 4.254, 19.025], [8.902, 9.652, 20.674], [7.486, 4.403, 21.157], [8.856, 7.904, 22.632], [3.602, 0.905, 22.626], [2.236, 7.901, 21.153], [6.043, 0.9, 22.676], [8.794, 6.164, 18.585], [2.47, 0.83, 18.974], [6.407, 0.715, 16.353], [9.396, 9.427, 18.494], [7.548, 10.01, 14.207], [8.85, 0.906, 22.628], [3.974, 6.094, 13.886], [8.683, 6.006, 14.643], [10.15, 6.152, 22.26], [10.32, 7.482, 18.307], [2.237, 4.403, 21.157], [4.901, 9.65, 22.255], [6.367, 2.654, 20.869], [1.122, 9.653, 20.873], [6.525, 4.362, 17.002], [5.001, 1.093, 18.66], [6.047, 4.399, 22.687], [10.152, 0.928, 18.537], [8.895, 2.657, 20.675], [4.899, 6.15, 22.263], [2.233, 0.904, 21.156], [3.646, 2.66, 20.677], [6.802, 9.096, 15.77], [7.488, 7.902, 21.157], [0.41, 2.804, 14.381], [1.118, 6.151, 20.866], [7.925, 5.816, 16.716], [1.723, 5.992, 16.426], [7.912, 7.925, 19.05], [9.061, 2.681, 18.37], [8.854, 4.41, 22.633], [3.65, 9.65, 20.671], [1.116, 2.652, 20.866], [0.563, 9.582, 17.075], [2.36, 8.244, 19.036], [10.274, 4.659, 14.92], [7.642, 4.384, 18.949], [1.312, 1.018, 17.145], [7.615, 0.862, 18.862], [10.149, 9.651, 22.262], [1.283, 4.3, 17.341], [0.798, 7.9, 22.683], [0.792, 0.904, 22.684], [4.898, 2.652, 22.262], [8.488, 9.424, 16.767], [0.797, 4.4, 22.683], [7.05, 7.342, 14.738], [3.606, 7.903, 22.625], [3.814, 9.662, 18.56], [10.148, 2.653, 22.26], [1.555, 7.791, 17.252], [3.678, 8.123, 17.029], [3.742, 2.751, 18.636], [6.372, 9.651, 20.863], [8.896, 6.154, 20.674], [5.809, 9.391, 17.901], [2.584, 2.723, 17.0], [1.435, 6.531, 13.888], [9.02, 4.915, 10.162], [4.713, 2.002, 10.687], [5.463, 7.809, 12.963], [7.15, 1.842, 14.44], [10.034, 7.399, 15.011], [2.107, 8.524, 15.136], [10.092, 9.794, 14.536]]}, "structure_after_r2SCAN": {"cell_angstrom": [10.5, 10.5, 28.0], "elements": "Si Si O O Si O O Si O Si Si Si O O O O Si Si O O O O Si O O O O O Si O Si O O O O O Si O Si O Si O O O O O O O O O Si O Si Si Si Si O Si O O O O O Si Si O O O O O O Si O O O O O O Hf O O O O O Hf O O Hf O Hf O O Hf O O O Hf Hf O Hf Hf O O Hf O O O O Hf Hf O Hf Hf Hf O O O O Hf O O O O O O O Hf O Hf Hf O O Hf O O O O Hf Hf Hf O Hf O O O O Pm O O Pm Pm O O Pm", "tags": "1001111011100101110100101010010110101001110001111110100011100001001110101122122121122222211111211212222112122221212111122211111121222121212111221111111111", "positions_angstrom": [[3.895, 4.538, 14.075], [10.06, 7.42, 6.412], [2.42, 7.739, 7.55], [3.315, 8.214, 9.951], [8.37, 0.589, 10.219], [0.688, 3.428, 9.588], [6.918, 3.627, 10.861], [6.4, 3.985, 6.958], [2.39, 3.984, 14.118], [4.063, 3.355, 11.184], [6.149, 0.48, 17.628], [7.18, 6.887, 6.105], [9.618, 8.591, 7.464], [2.312, 0.252, 10.722], [2.889, 2.609, 8.474], [0.568, 9.289, 9.648], [0.984, 3.793, 11.135], [8.011, 3.696, 9.632], [6.654, 5.325, 6.016], [0.76, 5.441, 11.275], [2.307, 5.9, 5.754], [6.117, 7.909, 5.375], [6.533, 4.554, 12.161], [0.992, 3.598, 6.948], [4.3, 4.433, 10.018], [8.722, 7.001, 5.546], [9.543, 7.501, 10.448], [6.251, 1.048, 8.522], [8.091, 9.01, 7.828], [7.329, 4.23, 13.515], [3.432, 8.661, 8.4], [9.429, 10.377, 11.233], [9.158, 1.632, 14.073], [0.709, 1.144, 8.396], [8.628, 2.128, 9.584], [4.889, 4.062, 7.528], [9.676, 6.01, 11.072], [2.571, 5.163, 8.229], [4.986, 8.916, 6.0], [0.353, 8.59, 12.433], [1.515, 0.027, 9.296], [6.978, 0.833, 11.031], [0.806, 8.001, 5.508], [0.138, 6.085, 7.173], [6.625, 2.439, 6.377], [4.753, 9.106, 14.682], [4.902, 9.999, 10.336], [4.866, 3.85, 12.562], [0.094, 3.048, 12.21], [6.265, 6.031, 11.732], [3.356, 9.084, 15.452], [2.778, 10.134, 8.393], [10.231, 8.905, 10.992], [1.266, 2.675, 8.283], [3.678, 4.028, 8.594], [6.469, 0.862, 6.897], [5.032, 4.171, 15.154], [3.432, 9.546, 10.955], [9.167, 6.088, 12.575], [7.447, 4.266, 8.157], [7.717, 10.283, 6.841], [4.834, 8.659, 7.606], [3.55, 8.438, 5.313], [5.671, 0.866, 10.063], [1.484, 5.181, 7.003], [7.299, 7.582, 7.591], [2.51, 3.345, 11.47], [8.078, 9.768, 9.261], [3.052, 10.439, 16.342], [5.354, 0.035, 5.972], [3.526, 9.028, 12.416], [2.321, 7.546, 5.935], [1.043, 0.97, 14.781], [7.617, 2.892, 16.434], [3.433, 4.422, 22.297], [5.878, 7.916, 22.344], [4.933, 4.036, 17.967], [6.198, 6.164, 20.532], [7.315, 0.916, 20.812], [9.969, 4.518, 18.096], [3.477, 6.161, 20.336], [-0.092, 2.649, 16.467], [2.151, 4.246, 18.676], [8.732, 9.664, 20.335], [7.315, 4.416, 20.818], [8.686, 7.917, 22.293], [3.432, 0.917, 22.287], [2.066, 7.914, 20.814], [5.873, 0.912, 22.337], [8.662, 6.185, 18.28], [2.32, 0.83, 18.639], [6.221, 0.74, 16.033], [9.248, 9.433, 18.185], [7.44, 10.055, 13.925], [8.679, 0.918, 22.289], [3.773, 6.095, 13.65], [8.569, 6.028, 14.495], [9.98, 6.164, 21.921], [10.172, 7.5, 18.013], [2.066, 4.416, 20.818], [4.731, 9.662, 21.916], [6.197, 2.666, 20.53], [0.952, 9.665, 20.534], [6.373, 4.368, 16.76], [4.831, 1.09, 18.332], [5.877, 4.411, 22.348], [10.002, 0.931, 18.229], [8.725, 2.67, 20.336], [4.728, 6.163, 21.924], [2.063, 0.916, 20.817], [3.476, 2.672, 20.338], [6.689, 9.127, 15.456], [7.318, 7.914, 20.818], [0.238, 2.747, 14.198], [0.947, 6.164, 20.527], [7.737, 5.849, 16.447], [1.638, 5.997, 16.136], [7.757, 7.94, 18.706], [8.913, 2.682, 18.044], [8.684, 4.422, 22.294], [3.479, 9.662, 20.332], [0.946, 2.665, 20.527], [0.401, 9.585, 16.738], [2.181, 8.272, 18.714], [10.198, 4.677, 14.752], [7.496, 4.388, 18.629], [1.176, 0.994, 16.846], [7.451, 0.894, 18.522], [9.978, 9.664, 21.923], [1.132, 4.293, 16.98], [0.628, 7.912, 22.344], [0.622, 0.916, 22.346], [4.728, 2.665, 21.923], [8.38, 9.478, 16.438], [0.626, 4.412, 22.344], [6.948, 7.371, 14.432], [3.435, 7.915, 22.286], [3.676, 9.648, 18.243], [9.977, 2.665, 21.921], [1.391, 7.796, 16.938], [3.539, 8.095, 16.755], [3.565, 2.747, 18.308], [6.202, 9.663, 20.524], [8.725, 6.166, 20.336], [5.689, 9.4, 17.583], [2.43, 2.71, 16.655], [1.245, 6.45, 13.776], [9.003, 4.891, 10.105], [4.678, 1.978, 10.672], [5.251, 7.649, 12.856], [7.058, 1.838, 14.255], [9.914, 7.405, 14.904], [1.976, 8.465, 14.855], [9.952, 9.774, 14.351]]}, "notes_on_the_results": {"known_limit": "Where our DFT code holds a lanthanide's 4f shell in the core, it uses pslibrary's PAW files with an added f projector. That projector was set by agreement with VASP, so a repeat in VASP isn't wholly independent. "}, "run_times": ["melt and quench of 2 cells with the learned potential PET-MAD, 64 runs (154 atoms): 2,827 to 5,290 s each on 4 vCPUs (AMD EPYC).", "r²SCAN relaxation in our DFT code, 128 runs (154 atoms): 116 to 854 s each on 16 vCPUs (AMD EPYC, Intel Xeon).", "HSE06 single point in our DFT code, 4 runs (154 atoms): 492 to 603 s each on 16 vCPUs (AMD EPYC)."]}